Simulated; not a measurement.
{"formula": "CaRh4As2", "space_group": "P4_2/mnm", "property": "electric field gradients and quadrupole couplings", "method": {"name": "r²SCAN", "program": "dft", "known_error": "In our tests on 74 crystals, 83 quadrupole couplings of various elements lay typically 10% from the measured ones, and within 25% four times in five, though small ones can be far off."}, "notes": ["The gradients are for atoms at rest. Vzz is the tensor's principal value of largest size. A coupling is the size of eQVzz/h, for the isotope's tabulated quadrupole moment Q (Stone, IAEA, INDC(NDS)-0833, 2021)."], "caution": "Some of these results are doubtful; see the notes after them.", "structure": {"cell": {"a": 7.727, "c": 3.803}, "sites": [["Ca", "2a", 0, 0, 0], ["Rh", "8i", 0.1659, 0.5738, 0], ["As", "4f", 0.2692, 0.2692, 0]], "relaxed_in": "r²SCAN", "starting_structure": "a calculated one from the Alexandria database"}, "values": {"sites": {"Ca": {"Vzz_1e21_V_per_m2": -2.06, "asymmetry": 0.95, "isotope": "43Ca", "quadrupole_coupling_size_MHz": 2.03, "highest_NQR_line_MHz": 0.393}, "Rh": {"Vzz_1e21_V_per_m2": -5.67, "asymmetry": 0.66}, "As": {"Vzz_1e21_V_per_m2": 3.8, "asymmetry": 0.52, "Vzz_axis": "at right angles to c", "isotope": "75As", "quadrupole_coupling_size_MHz": 28.6, "highest_NQR_line_MHz": 14.9}}}, "ground_state": {"method": "r²SCAN", "program": "dft", "energy_above_hull_meV_per_atom": 35, "magnetic_order": "none"}, "notes_on_the_results": {"notes": ["By Löwdin's projections, As's p orbital along the axis of Vzz holds 1.20 electrons, and the two across it 1.17 each on average. These counts move charge from anions to cations, so they compare only between sites with like neighbours, and to about 0.03 electron. In our tests an imbalance of under 0.2 electron followed the gradient poorly.", "At Ca and Rh, a coarser mesh of k-points may change the gradient by up to a quarter, or by 0.04 × 10²¹ V/m² where it is small.", "Where the asymmetry is near 1, Vzz's sign and axis say little."]}, "run_times": {"this_property": ["r²SCAN single point with electric field gradients (14 atoms, 792 k-points): 14 s on 16 vCPUs (AMD EPYC).", "r²SCAN single point with electric field gradients (14 atoms, 400 k-points): 29 s on 4 vCPUs (AMD EPYC).", "r²SCAN single point (14 atoms, 400 k-points): 35 s on 4 vCPUs (AMD EPYC).", "Together these used 8.0 vCPU-minutes."]}}